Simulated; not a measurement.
{"formula": "GdPtSi", "space_group": "I4_1md", "property": "electric field gradients and quadrupole couplings", "method": {"name": "r²SCAN", "program": "dft", "known_error": "These runs use the DFT code's usual PAW data, as the ground state did."}, "notes": ["The gradients are for atoms at rest. Vzz is the tensor's principal value of largest size. A coupling is the size of eQVzz/h, for the isotope's tabulated quadrupole moment Q (Stone, IAEA, INDC(NDS)-0833, 2021).", "Spin–orbit coupling is left out, which can move the gradients at and beside Gd and Pt. In our tests it moved some heavy elements' by next to nothing, and Bi's in Bi₂Se₃ by over half.", "The gradient at Gd is less sure than the known error says: in our tests on three metals, Gd's was 0.4 to 1.6 times the measured one.", "We haven't compared a gradient at Pt with measurement, so the known error doesn't cover it.", "The gradients are those of the magnetic state, whose order, uneven filling of the orbitals or slight distortion can give a site a gradient or an asymmetry that the structure's symmetry forbids. Where it makes a site's atoms differ, the largest is given. An NQR line leaves out the hyperfine field of that order, which would split it.", "The remaining notes are on the crystal's structure and ground state.", "r²SCAN can choose the wrong magnetic order in a metal."], "caution": "Some of these results are doubtful; see the notes after them.", "structure": {"cell": {"a": 4.134, "c": 14.327}, "sites": [["Gd", "4a", 0, 0, 0], ["Pt", "4a", 0, 0, 0.4139], ["Si", "4a", 0, 0, 0.581]], "relaxed_in": "r²SCAN", "starting_structure": "a calculated one from the Materials Project"}, "values": {"sites": {"Gd": {"Vzz_1e21_V_per_m2": 2.67, "asymmetry": 0.81, "isotope": "155Gd", "quadrupole_coupling_size_MHz": 82.0, "highest_NQR_line_MHz": 45.2}, "Pt": {"Vzz_1e21_V_per_m2": 36.4, "asymmetry": 0.11, "Vzz_axis": "at right angles to c"}, "Si": {"Vzz_1e21_V_per_m2": 2.27, "asymmetry": 0.32}}}, "ground_state": {"method": "r²SCAN", "program": "dft", "energy_above_hull_meV_per_atom": 0, "magnetic_order": "antiferromagnetic", "kind_of_order_is_decided_in_this_method": false}, "notes_on_the_results": {"notes": ["Among the atoms of Pt, Vzz lies along 2 different directions.", "By Löwdin's projections in the DFT code, Pt's d orbitals hold 8.98 electrons, and dxy + dx²−y² − (dxz + dyz)/2 − dz² is −0.15, with z along the axis of Vzz. These counts move charge from anions to cations, so they compare only between sites with like neighbours, and to about 0.03 electron. A positive imbalance makes Vzz more positive, but uneven p orbitals, which aren't counted, often outweigh it.", "The gradient at Pt is what is left of large parts that cancel.", "At Gd and Si, a coarser mesh of k-points may change the gradient by up to a quarter, or by 0.04 × 10²¹ V/m² where it is small.", "Where the asymmetry is near 1, Vzz's sign and axis say little.", "The remaining notes are on the crystal's structure and ground state.", "The magnetic order is undecided, since the lowest states are too close to rank with confidence."]}, "run_times": {"this_property": ["r²SCAN single point with electric field gradients (24 atoms, 441 k-points, spin-polarised): 3.8 min on 16 vCPUs (Intel Xeon).", "r²SCAN single point with electric field gradients on a coarser k-mesh as a check (24 atoms, 200 k-points, spin-polarised): 12 min on 16 vCPUs (Intel Xeon).", "r²SCAN single point (24 atoms, 200 k-points, spin-polarised): 4.1 min on 16 vCPUs (AMD EPYC).", "Together these used 5.3 vCPU-hours."]}}